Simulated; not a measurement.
{"formula": "PuRh2Si2", "space_group": "I4/mmm", "property": "surface energy and work function", "of": {"face": "(1 0 1)", "terminations": ["Pu, with Rh at 0.94 Å beneath it as cut", "Rh, with Si at 0.47 Å beneath it as cut"]}, "method": {"name": "r²SCAN on a slab", "program": "dft", "known_error": "In our r²SCAN tests on four faces of Fe and Ni, work functions were 0.25 to 1.0 eV too low, and Fe's mean surface energy matched measurement; other magnets' are untested."}, "notes": ["The slab was started in the crystal's magnetic order, and no other was tried at the face.", "Its f electrons can settle in other orbitals than the crystal's, which isn't checked directly. In our tests that moved a metal's surface energy by about 0.1 J/m², and made an oxide's far too high.", "The surface stress is rough: in our test on one face of a metal, it went from 0.8 to 1.9 N/m with the mesh and the thickness.", "The moments are sizes, for each element's outermost atoms, however deep those lie. Each is within a sphere whose radius is about 0.4 of its atom's shortest bond, so a change in that bond at the face changes the value by that alone.", "The cut breaks 18.1 Pu–Rh (3.24 Å), 18.1 Pu–Si (3.12 Å), 9.1 Rh–Rh (2.86 Å) and 9.1 Rh–Si (2.39 Å) bonds per nm², for the two new faces together.", "The slab's two sides differ, so its energy and stress are their means, and any pair of numbers is in the order of the terminations.", "The slab is bare and stoichiometric. A learned potential (PET-OMat) chose its cut and starting positions, from which r²SCAN relaxed it, with its middle held. A reconstruction may have been missed, and no other thickness was tried.", "The values leave out spin–orbit coupling.", "The remaining notes are on the crystal's structure and ground state.", "A partly filled 5f shell has several states in r²SCAN, and a calculation can end in one that is up to 0.1 eV per atom above the lowest, with another gap and another ranking of the magnetic orders. In our tests, r²SCAN's volumes for metals with moments on plutonium ran from 6% too small to 10% too large.", "The ground state's moments on plutonium are the spins alone, without the orbital moments that spin–orbit coupling brings. The real moments on plutonium, and their order, may be quite different, and in many such metals they vanish.", "DFT can miss strong correlation in the 5f bands of plutonium, so the real states at the Fermi level may be quite different.", "r²SCAN can give a metal moments that are too large, or that the real one lacks, and can choose the wrong order."], "caution": "Some of these results are doubtful; see the notes after them.", "structure": {"cell": {"a": 4.041, "c": 10.152}, "sites": [["Pu", "2a", 0, 0, 0], ["Rh", "4d", 0, 0.5, 0.25], ["Si", "4e", 0, 0, 0.3762]], "relaxed_in": "r²SCAN", "starting_structure": "a calculated one from the Materials Project", "slab": {"atoms": 30, "thickness_A": 11.3, "surface_cell": {"a": 4.04, "b": 10.93, "gamma": 90.0}}}, "values": {"mean_surface_energy_J_per_m2": 1.98, "work_function_eV": [2.43, 4.82], "mean_tensile_surface_stress_averaged_over_directions_N_per_m": 1.1, "outer_atoms_move_out_from_slab_middle_A": [{"Pu": -0.13}, {"Rh": -0.19}], "moment_within_spheres_of_topmost_atoms_μB": [{"Pu": 5.05}, {"Pu": 4.74}], "their_moment_within_spheres_in_the_crystal_μB": [{"Pu": 4.89}, {"Pu": 4.89}]}, "ground_state": {"method": "r²SCAN", "program": "dft", "energy_above_hull_meV_per_atom": 0, "magnetic_order": "antiferromagnetic"}, "notes_on_the_results": {"notes": ["The final run, on a finer mesh than the relaxation's, leaves forces of up to 0.09 eV/Å, so the moves are rough.", "Another cut of this face, which the learned potential puts about as low or lower, wasn't calculated to the end or failed a check."]}, "run_times": {"this_property": ["The learned potential PET-OMat, first guess at the structure, which DFT may not use (10 atoms): 8 s on 4 vCPUs (AMD EPYC).", "The learned potential PET-OMat, screening and relaxations of candidate slabs, 3 runs (at most 96 atoms): from 49 s (1 face) to 3.2 min (13 faces) on 16 vCPUs (AMD EPYC), summing to 4.8 min.", "r²SCAN relaxation in a fixed cell, 3 runs (spin-polarised, cell with vacuum): from 76 s (10 atoms, 81 k-points, 4 steps) to 30 min (30 atoms, 36 k-points, 6 steps) on 16 vCPUs (AMD EPYC), summing to 48 min.", "r²SCAN single point (10 atoms, 196 k-points, spin-polarised, cell with vacuum): 4.1 min on 4 vCPUs (AMD EPYC).", "r²SCAN single point, 3 runs (10 atoms, spin-polarised): from 43 s (1,372 k-points) to 2.0 min (1,400 k-points) on 16 vCPUs (AMD EPYC), summing to 3.8 min.", "r²SCAN single point, 2 runs (spin-polarised, cell with vacuum): 33 min (30 atoms, 70 k-points) and 37 min (40 atoms, 56 k-points) on 32 vCPUs.", "r²SCAN single point, with its SCF unconverged, 2 runs (spin-polarised, cell with vacuum): 19 min (30 atoms, 70 k-points) and 28 min (40 atoms, 56 k-points) on 16 vCPUs (AMD EPYC).", "r²SCAN relaxation in a fixed cell, with its SCF unconverged, 2 runs (60 atoms, 18 k-points, spin-polarised, cell with vacuum): 67 min to 2.3 h each on 16 vCPUs (AMD EPYC).", "r²SCAN relaxation in a fixed cell, out of memory (60 atoms, 18 k-points, spin-polarised, cell with vacuum): 7 s on 32 vCPUs (AMD EPYC).", "Together these used 120 vCPU-hours.", "These runs were for 4 cuts of its faces together."]}}